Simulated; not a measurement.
{"formula": "W2Cr3Si", "space_group": "R-3m", "property": "a calculation that gave no result", "of": {"calculation": "magnetocrystalline anisotropy", "settings": {"functional": "r2SCAN", "self-consistent": false}}, "method": {"name": "magnetocrystalline anisotropy, for the crystal as relaxed in r²SCAN", "program": "dft"}, "notes": ["The remaining notes are on the crystal's structure and ground state.", "r²SCAN puts the magnetic metals Cr, Fe and Co too low in energy beside many of their compounds, so one that has been made can seem unstable, most of all where that element is among its competing phases."], "caution": "The crystal's structure or ground state is in some doubt; see the notes after the results.", "structure": {"cell": {"a": 4.722, "c": 11.994}, "sites": [["W", "6c", 0, 0, 0.3765], ["Cr", "9d", 0.5, 0, 0.5], ["Si", "3a", 0, 0, 0]], "relaxed_in": "r²SCAN", "starting_structure": "a calculated one from the Alexandria database"}, "ground_state": {"method": "r²SCAN", "program": "dft", "energy_above_hull_meV_per_atom": 80, "magnetic_order": "ferrimagnetic", "kind_of_order_is_decided_in_this_method": false}, "notes_on_the_results": {"notes": ["The anisotropy is not settled, since the spins' response to spin–orbit coupling comes out unstable. An unstable response may be the method's fault, or the calculated collinear order may be no minimum.", "The remaining notes are on the crystal's structure and ground state.", "The magnetic order is undecided, since the lowest states are too close to rank with confidence. DFT often gives a metal weak moments that the real one lacks, so this one's may not be real."]}, "run_times": {"this_calculation": ["r²SCAN single point with force-theorem magnetic anisotropy, stopped by an error, 3 runs (12 atoms, 256 k-points, spin-polarised): 1.8 to 4.7 min each on 16 vCPUs (Intel Xeon), summing to 8.5 min."]}}